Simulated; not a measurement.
{"formula": "Sc2MgHfN", "space_group": "P4/mmm", "property": "electric field gradients and quadrupole couplings", "method": {"name": "r²SCAN", "program": "dft", "known_error": "In our tests on 74 crystals, 83 quadrupole couplings of various elements lay typically 10% from the measured ones, and within 25% four times in five, though small ones can be far off."}, "notes": ["The gradients are for atoms at rest. Vzz is the tensor's principal value of largest size. A coupling is the size of eQVzz/h, for the isotope's tabulated quadrupole moment Q (Stone, IAEA, INDC(NDS)-0833, 2021).", "Spin–orbit coupling is left out, which can move the gradients at and beside Hf. In our tests it moved some heavy elements' by next to nothing, and Bi's in Bi₂Se₃ by over half."], "caution": "Some of these results are doubtful; see the notes after them.", "values": {"sites": {"Sc": {"Vzz_1e21_V_per_m2": -5.47, "asymmetry": 0.31, "Vzz_axis": "at right angles to c (towards a neighbouring N)", "isotope": "45Sc", "quadrupole_coupling_size_MHz": 29.1, "highest_NQR_line_MHz": 6.17}, "Mg": {"Vzz_1e21_V_per_m2": 0.02}, "Hf": {"Vzz_1e21_V_per_m2": -41.8, "asymmetry": 0.0, "isotope": "177Hf", "quadrupole_coupling_size_MHz": 3410, "highest_NQR_line_MHz": 731}, "N": {"Vzz_1e21_V_per_m2": -0.72, "asymmetry": 0.0, "isotope": "14N", "quadrupole_coupling_size_MHz": 0.355, "highest_NQR_line_MHz": 0.266}}}, "structure": {"cell": {"a": 4.494, "c": 4.455}, "sites": [["Sc", "2e", 0, 0.5, 0.5], ["Mg", "1a", 0, 0, 0], ["Hf", "1c", 0.5, 0.5, 0], ["N", "1d", 0.5, 0.5, 0.5]], "relaxed_in": "r²SCAN", "starting_structure": "a calculated one from the Alexandria database"}, "ground_state": {"method": "r²SCAN", "program": "dft", "energy_above_hull_meV_per_atom": 55, "magnetic_order": "none"}, "notes_on_the_results": {"notes": ["At Mg, Hf and N, a coarser mesh of k-points may change the gradient by up to a quarter, or by 0.04 × 10²¹ V/m² where it is small.", "At Mg the asymmetry comes out as 0.00, and 25Mg's coupling and highest NQR line as 0.078 and 0.024 MHz. Only Vzz is given as a value, and it shows only that the gradient is near zero, since in a metal so small a one may be mostly the k-mesh's noise."]}, "run_times": {"this_property": ["r²SCAN single point with electric field gradients, 2 runs (5 atoms): 19 s (2,016 k-points) and 32 s (4,212 k-points) on 4 vCPUs (AMD EPYC)."]}}